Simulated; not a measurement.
{"formula": "IrWSe4", "space_group": "Cm", "property": "orbital make-up of the electronic states", "method": {"name": "r²SCAN+rVV10, with Löwdin's projections of the states", "program": "our DFT code", "known_error": "In our tests on 61 crystals, our DFT code and VASP agreed within 0.05 eV on a centre and 1 point on a share nine times in ten, but another choice of orbitals often changes a share by 10 to 60% of itself, and typically moves a centre by 0.1 eV, or by 0.3 for an early metal's d and 0.7 for a metal's p."}, "notes": ["Our DFT code projects the states on free atoms' orbitals, made orthogonal by Löwdin's method, and our own script averages over energy, so counts and shares are approximate.", "A shell's centre is the mean energy of the middle 80% of its filled states, over all its element's atoms, and its marks are the means around their 10% and 90% points. Its count includes its share of the bonds, so a formally empty shell has one too.", "Energies are from the valence-band top, and states are counted down to −12 eV, or −17 for W 5d and Se 4p. A shell may have gaps between its marks, so its centre is a mean and needn't be a level. Weight in a distant band can pull a mark far out, and the centre too.", "The shares of the highest filled and the lowest empty state are means over any states that are degenerate with them. Those within 0.3 eV can differ, since a flatter band nearby can outweigh that state.", "The rest of the states lies in shells that aren't named, such as most elements' outer s, or in no orbital, as between the atoms. Most metals' empty p shells aren't projected on, so their neighbours' counts and shares take in part of that weight.", "These states are calculated without spin–orbit coupling, which would split Ir 5d, Se 4p and W 5d.", "The remaining notes are on the crystal's structure and ground state.", "Without a U, the gap in r²SCAN+rVV10 of a compound with moments on an open d shell can be several times too narrow.", "With spin–orbit coupling a gap in r²SCAN+rVV10 is usually too narrow, so it needn't be nearer the real one than the gap without.", "The magnetic orders were compared without spin–orbit coupling, which is strong on W, and can change which is lowest.", "r²SCAN+rVV10 can choose the wrong magnetic order, or give one to a crystal that really has none."], "values": {"filled_shells": {"Ir 5d": {"electrons_per_atom": 7.6, "centre_eV": -3.98, "lower_mark_eV": -6.2, "upper_mark_eV": -1.7}, "W 5d": {"electrons_per_atom": 4.8, "centre_eV": -3.63, "lower_mark_eV": null, "upper_mark_eV": -0.7}, "Se 4p": {"electrons_per_atom": 4.3, "centre_eV": -4.07, "lower_mark_eV": -6.6, "upper_mark_eV": -1.6}}, "shares_within_0.3_eV_of_the_valence_band_top_percent": {"W 5d": 60, "Se 4p": 29, "Ir 5d": 9, "the rest": 3}, "shares_within_0.3_eV_of_the_conduction_band_bottom_percent": {"W 5d": 38, "Se 4p": 33, "Ir 5d": 23, "the rest": 6}, "shares_of_the_highest_filled_state_percent": {"W 5d": 60, "Se 4p": 29, "Ir 5d": 8, "the rest": 2}, "shares_of_the_lowest_empty_state_percent": {"W 5d": 35, "Ir 5d": 30, "Se 4p": 28, "the rest": 7}}, "structure": {"cell": {"a": 12.803, "b": 3.531, "c": 5.861, "beta": 101.93}, "sites": [["Ir", "2a", 0, 0, 0], ["W", "2a", 0.4957, 0, 0.5969], ["Se", "2a", 0.1033, 0, 0.4168], ["Se", "2a", 0.3962, 0, 0.1508], ["Se", "2a", 0.635, 0, 0.9426], ["Se", "2a", 0.8585, 0, 0.6381]], "relaxed_in": "r²SCAN+rVV10", "starting_structure": "a calculated one from the Alexandria database"}, "ground_state": {"method": "r²SCAN+rVV10", "program": "our DFT code", "energy_above_hull_meV_per_atom": 101, "magnetic_order": "antiferromagnetic"}, "notes_on_the_results": {"notes": ["Part of W 5d lies far down, among the s bands, which pull its lower mark down to −8.6 eV, so that isn't given as a value."]}, "run_times": {"this_property": ["Our DFT code, r²SCAN+rVV10 single point with density of states (12 atoms, 5×5×5 k-mesh, 900-point k-mesh for the density of states, spin-polarised): 2.5 min on 16 vCPUs (AMD EPYC)."]}}